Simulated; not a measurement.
{"film": "amorphous In–Zn oxide (In:Zn = 2:1)", "defect": "one H in an oxygen vacancy", "method": "Plane-wave PAW DFT in VASP 6.6.1, with the potentials In_d, Ga_d_GW, Zn, O and H, at 450 eV, in a periodic amorphous cell of about 72 metal atoms, made self-consistent at the one k-point (¼, ¼, ¼). Each run begins with a rough one in PBEsol, which in a charged cell gives a BRMIX warning, as it starts from neutral atoms. Every run is a single point at a structure that r²SCAN relaxed in our DFT code, in a cell that a learned potential had quenched. A defect's structure is a minimum from a search about one site. It needn't be the lowest there, nor its charge the stable one. The cell has one defect for about 100 O, and a uniform background cancels any charge. Its O are matched to the perfect film's by the least movement, which also names any vacant site, and a distance from the defect is from the nearest of that site and its H. r²SCAN and LAK are meta-GGAs, and HSE06 is a screened hybrid. A shift is a core electron's binding energy, as XPS sees it, less its element's mean in the perfect cell. An initial-state shift has no hole, and is that of the depth of r²SCAN's 1s level, for the metals too. A shift with the hole comes from the cost in total energy of taking an electron from one atom's O 1s, In 3d, Ga 2p or Zn 2p shell and out of the cell, while the valence electrons relax, without spin, and the atoms and the other core electrons are held. That cost less the 1s level's depth is set against its mean over eight O, or two atoms of that metal, drawn at random from the perfect cell, and the difference is added to the initial-state shift. A defect's cell is aligned with the perfect one on the levels of the half of the atoms that lie furthest from the defect. The atoms described are any hydroxyl's O, the nearest metal to any H on metal and, where electrons are trapped, the nearby metal or pair of metals whose spheres gain most s electrons in r²SCAN. Beside an H, those must also match the metals that hold the electrons in our DFT code. If that leaves no O or no metal, the most changed one is added, which is that within 4 Å whose 1s level the defect moves most, up or down. In, Ga and Zn count as bonded to O within 2.65, 2.35 and 2.5 Å, and to H within 2.45, 2.2 and 2.25, and H to O within 1.3.", "film's_making": "The film is modelled by 8 cubic, periodic and stoichiometric cells of 168 atoms, with no surface and no hydrogen of their own. A learned potential cooled each from a melt, at 30 K/ps from 1,900 to 700 K, at no pressure. Most compositions were cooled more slowly, but those like this one then tend to crystallise. r²SCAN relaxed the cells to zero pressure, though a cube keeps a shear stress of about 1 GPa, and aged them: it put a vacancy (neutral, and +2) or a proton at each O, or a hydride beside each metal atom, relaxed, undid that and relaxed again, and kept any form that was over 0.04 eV lower with no O–O or metal–metal bond. A wider search can still find lower ones. A sputtered or ALD film isn't made so, and its structure may differ.", "known_errors": "An initial-state shift can have the wrong sign beside a defect: in our first 450 or so defects, r²SCAN's hole added 0.4 to 1.0 eV at a hydroxyl, and took 0.3 to 1.0 eV from a metal with trapped electrons, 0.2 ± 0.1 from a hydride's metal and 0.1 ± 0.2 from an O beside a vacancy. Beside a charged defect that was alone, with no free carriers, the shifts would be roughly 0.2 eV higher for each positive charge and lower for each negative one, which can be 100% of them, and that isn't added. The few drawn atoms leave the zero of the shifts with a hole unsure by about 0.04 eV, or 8% of a shift of 0.5 eV. In five defects' cells, a cutoff of 600 eV or four k-points moved r²SCAN's shifts by at most 0.01 eV, or 2% of their mean size. Between gases, such shifts were within about 5% of those of PySCF with all electrons, though each metal had only two or three gases. No larger cell was tried, and no second code has repeated a film.", "lab_check": "Against hydroxyls' measured O 1s shifts in eight crystalline hydroxides and oxyhydroxides, r²SCAN's were 14% (0.16 eV) off on average, mostly too small, which passes our bar of 25%. LAK's and HSE06's were 12% off. In amorphous InGaZnO₄, ZnGa₂O₄ and ZnAl₂O₄, seven separations of O 1s from a metal's line, less the same in that metal's own oxide, were 92% (0.23 eV) off in r²SCAN, which misses that bar, though the sources themselves scatter by 0.1 to 0.3 eV. The shifts of metal–metal bonds in GaSe and InSe had the right sign and were 33% too small, but are too few for a test. No shift at a vacancy or a hydride was checked.", "series": "XPS shifts: single H atoms in oxygen vacancies in amorphous In–Zn oxide (In:Zn = 2:1)", "cell": {"name": "cell 8, site 113, from a later search", "atoms_with_no_defect": "In48 Zn24 O96", "side_Å": 13.08, "film's_density_g/cm³": 6.48}, "charge": "−1", "hydrogen_is": "H on metal", "metals_about_the_vacant_site_in_the_perfect_film": "In3Zn", "atoms_within_4_Å_of_the_defect_or_described_below,_by_their_numbers_in_this_cell,_xyz_in_Å": "the vacant site: -1.42 -0.87 2.07; H 167: 0.00 0.00 0.00; In 26: -0.30 -1.76 2.64; Zn 51: -1.70 0.45 0.33; In 33: 1.30 1.41 0.75; In 15: -3.37 -1.03 2.76; Zn 59: -0.01 0.84 -2.12; In 40: -0.84 1.15 3.30; O 131: -0.94 1.96 1.35; O 129: -1.91 0.69 -1.63; O 130: -3.57 -0.16 0.69; O 104: 1.07 0.23 2.54; O 87: -2.86 0.83 3.72; O 122: 1.00 2.31 -1.19; O 121: -1.41 -2.30 -0.77; O 137: -0.49 -0.42 4.68; O 152: 0.51 -0.96 -2.66; O 82: 2.88 0.46 -0.48; Zn 54: 2.35 -0.70 -1.90; O 72: -3.76 -2.92 1.67; O 88: -3.27 -2.13 4.52; O 80: 1.17 -3.09 2.01; In 35: 0.35 -2.99 -1.60; O 166: -0.64 -3.46 4.31; In 4: -2.77 -1.18 -1.98; O 114: 2.38 -2.57 -0.95; In 21: -2.58 -3.77 0.15; In 1: -1.87 -1.48 5.82; Zn 62: 2.76 -2.45 1.01", "about_this_form": ["A wider search in r²SCAN has since found a lower form at this site and charge.", "In r²SCAN this form's highest filled level lies over the conduction edge or within 0.3 eV of it, so in a larger cell the band may take its electrons.", "Its H is bonded as at charge +1, and metals nearby trap the two further electrons. Except in Ga-rich films with no In, such forms nearly always lie over their site's form at +1 in HSE06, even with the Fermi level at the conduction edge."], "atoms": [{"line": "O 1s of atom 130", "is": "the most changed O within 4 Å", "neighbours_(and_how_many_O_each_metal_has)": "Zn at 2.01 Å (3 O), Zn at 2.02 Å (4 O), In at 2.24 Å (5 O), In at 2.28 Å (6 O)", "from_the_defect_Å": 2.65, "in_the_perfect_film": "Zn at 1.96 Å (4 O), Zn at 1.97 Å (4 O), In at 2.16 Å (6 O), In at 2.30 Å (6 O)", "moved_from_there_Å": 0.23, "initial-state_shift_in_r²SCAN_eV": 0.1, "of_which_the_change_from_the_perfect_film_eV": 0.32, "shift_with_the_hole_eV": {"r²SCAN": -0.17, "LAK": -0.19, "HSE06": -0.21}}, {"line": "Zn 2p of atom 51", "is": "the nearest metal to an H on metal", "neighbours": "O at 1.97, 1.98 and 2.01 Å; H at 1.78 Å; nearest metal Zn at 3.00 Å", "from_the_defect_Å": 1.78, "in_the_perfect_film": "O at 1.97, 1.97, 1.99 and 2.04 Å; nearest metal In at 2.93 Å", "moved_from_there_Å": 0.29, "initial-state_shift_in_r²SCAN_eV": 0.64, "of_which_the_change_from_the_perfect_film_eV": 0.39, "shift_with_the_hole_eV": {"r²SCAN": 0.25, "LAK": 0.23, "HSE06": 0.24}}, {"line": "In 3d of atom 26", "is": "a metal with a share of the trapped electrons", "neighbours": "O at 2.08, 2.41, 2.41 and 2.45 Å; nearest metal In at 3.04 Å", "from_the_defect_Å": 1.54, "in_the_perfect_film": "O at 2.03, 2.14, 2.20, 2.23, 2.23 and 2.61 Å; nearest metal In at 3.02 Å", "moved_from_there_Å": 0.68, "s_electrons_gained_in_r²SCAN": 0.22, "initial-state_shift_in_r²SCAN_eV": 0.36, "of_which_the_change_from_the_perfect_film_eV": 0.26, "shift_with_the_hole_eV": {"r²SCAN": -0.41, "LAK": -0.4, "HSE06": -0.48}}], "other_atoms_within_4_Å": {"columns": "the atom (and its neighbours), its distance from the defect in Å, its initial-state shift in r²SCAN, and the change in that from the perfect film, in eV", "rows": ["In 33 (6 O and 1 H, was 6 O) 2.06 0.13 -0.09", "In 15 (5 O, was 6 O) 2.08 -0.06 0.35", "Zn 59 (4 O) 2.28 -0.07 -0.15", "In 40 (5 O, was 6 O) 2.44 0.32 0.27", "O 131 (In3Zn) 2.56 0.02 -0.14", "O 129 (In2Zn2) 2.60 0.24 -0.22", "O 104 (In4) 2.76 -0.06 0.00", "O 87 (In3) 2.77 -0.16 0.14", "O 122 (In3Zn) 2.79 -0.29 -0.13", "O 121 (In3) 2.80 -0.12 0.02", "O 137 (In4) 2.80 0.39 -0.26", "O 152 (In2Zn2) 2.87 -0.17 -0.11", "O 82 (In3Zn) 2.95 -0.13 -0.10", "Zn 54 (5 O) 3.10 -0.02 -0.03", "O 72 (In3Zn) 3.14 -0.09 0.10", "O 88 (In2Zn) 3.32 -0.22 -0.24", "O 80 (In2Zn) 3.41 -0.34 -0.06", "In 35 (5 O) 3.41 -0.32 0.02", "O 166 (In3Zn) 3.51 0.04 -0.12", "In 4 (5 O) 3.60 0.26 0.02", "O 114 (InZn3) 3.63 0.04 -0.02", "In 21 (5 O) 3.67 -0.18 0.03", "In 1 (4 O) 3.82 0.13 -0.14", "Zn 62 (4 O) 3.83 0.16 0.00"]}, "initial-state_shifts_in_r²SCAN_of_the_cell's_95_O": {"mean_change_from_the_perfect_film_of_the_15_within_4_Å_eV": -0.05, "greatest_eV": {"here": 0.71, "at_the_same_sites_in_the_perfect_film": 0.82}, "number_over_+0.8_eV": {"here": 0, "at_the_same_sites_in_the_perfect_film": 1}}, "rough_addition_to_the_shifts_beside_the_defect_if_it_were_alone,_with_no_background_or_free_carriers,_as_a_point_charge_in_the_film's_calculated_static_permittivity_eV": -0.18, "mean_seconds_for_one_hole_on_16_vCPUs,_with_the_last_two_starting_from_r²SCAN's_orbitals": {"the start in PBEsol": 204, "r²SCAN": 507, "LAK": 452, "HSE06": 1948}, "run_times": ["r²SCAN ground state, with core levels and field gradients, in VASP, 2 runs (168 atoms): 501 to 753 s each on 16 vCPUs (AMD EPYC, Intel Xeon).", "single points with a core hole in r²SCAN, then LAK, then HSE06, in VASP, 3 runs (168 atoms): 2,642 to 3,432 s each on 16 vCPUs (AMD EPYC, Intel Xeon).", "LAK ground state, with core levels and field gradients, in VASP (168 atoms): 482 s on 16 vCPUs (AMD EPYC).", "HSE06 ground state, with core levels and field gradients, in VASP (168 atoms): 2,964 s on 16 vCPUs (AMD EPYC)."]}